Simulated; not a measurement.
{"material": "amorphous Zr₃₆Hf₂₆Nb₂₃Y₁₅ oxide", "nominal_atomic_percent": {"Hf": 8.55, "Nb": 7.57, "O": 67.11, "Y": 4.93, "Zr": 11.84}, "how_its_cells_were_made": "The learned potential PET-MAD-S 1.6 cooled 6 melts of about 99 atoms (starting temperature 4200 to 4400 K) at 92 to 290 K/ps, with its pressure corrected to DFT's, to 45% of their starting temperature, and then to 300 K in a few ps. VASP, in r²SCAN+rVV10 without spin, then relaxed each glass's atoms and volume at 0 K. Springs kept the hot anions from pairing. So fast a quench leaves more disorder than a real glass has, and the composition may really crystallise or unmix.", "cell": "Number 3 of 6. One cell's values scatter about the glass's.", "atoms_in_the_cell": {"Hf": 8, "Nb": 8, "O": 67, "Y": 6, "Zr": 11}, "structure": {"method": "A learned potential's quench, last relaxed in r²SCAN+rVV10 by our DFT code.", "cubic_cell_side_angstrom": 10.762, "positions_angstrom": {"Hf": [[10.12, 6.28, 0.11], [7.78, 4.53, 1.33], [3.12, 6.57, 3.92], [4.4, 4.99, 7.12], [6.94, 0.55, 9.54], [10.31, 1.26, 10.56], [8.44, 8.81, 8.31], [9.43, 1.16, 3.22]], "Nb": [[3.82, 8.63, 6.73], [4.44, 10.04, 3.7], [1.61, 2.42, 8.51], [8.45, 9.18, 0.69], [10.54, 3.55, 5.82], [3.88, 8.66, 0.81], [1.5, 0.93, 5.36], [4.74, 3.2, 10.0]], "O": [[10.57, 2.34, 1.69], [1.0, 5.09, 0.94], [6.91, 9.2, 9.83], [2.79, 2.18, 10.06], [4.44, 7.46, 10.29], [3.05, 5.67, 8.51], [3.75, 10.12, 10.47], [4.48, 10.26, 7.25], [1.32, 9.89, 5.92], [2.39, 8.29, 7.87], [2.08, 8.11, 0.53], [8.59, 7.57, 10.13], [1.1, 4.22, 7.23], [10.35, 8.75, 7.82], [1.53, 2.71, 4.55], [3.04, 6.22, 6.0], [6.99, 5.18, 3.06], [0.83, 0.72, 8.94], [9.45, 5.67, 2.0], [9.05, 3.98, 6.84], [2.91, 9.86, 2.34], [9.58, 10.54, 1.69], [0.18, 4.7, 4.22], [9.29, 2.71, 4.59], [0.21, 1.84, 6.59], [5.39, 6.87, 4.46], [9.46, 10.13, 9.86], [5.28, 9.06, 2.25], [7.69, 8.19, 2.05], [2.91, 4.66, 3.42], [8.5, 1.81, 9.64], [2.55, 1.36, 7.09], [6.5, 6.02, 0.77], [7.58, 10.62, 7.74], [2.55, 2.48, 2.11], [6.59, 3.25, 0.21], [9.99, 8.53, 3.83], [3.39, 8.7, 4.79], [6.33, 4.99, 6.33], [0.2, 3.0, 9.61], [7.43, 0.64, 3.51], [4.22, 3.41, 5.74], [1.37, 7.14, 3.25], [4.02, 6.89, 2.1], [0.2, 6.97, 5.87], [5.13, 7.37, 7.27], [0.64, 0.43, 3.67], [5.8, 9.65, 4.93], [5.74, 4.71, 8.89], [7.29, 0.16, 0.78], [4.58, 0.9, 2.64], [8.16, 8.74, 6.14], [4.01, 4.35, 0.38], [0.69, 6.64, 9.37], [3.77, 3.26, 8.17], [3.48, 0.83, 4.85], [1.18, 0.07, 0.55], [8.44, 6.12, 4.89], [5.01, 1.49, 0.23], [10.3, 8.21, 0.85], [7.7, 6.93, 7.84], [5.63, 3.06, 3.29], [5.9, 1.97, 8.53], [6.39, 1.73, 5.86], [8.75, 4.91, 10.25], [9.37, 0.08, 5.15], [8.13, 2.74, 2.28]], "Y": [[0.76, 9.28, 2.33], [7.23, 3.71, 4.72], [2.68, 6.01, 10.62], [7.83, 3.7, 8.67], [0.94, 9.25, 9.55], [6.37, 6.82, 9.57]], "Zr": [[3.03, 0.9, 0.94], [10.11, 6.53, 3.81], [4.59, 1.67, 6.91], [3.75, 2.81, 3.81], [6.43, 1.67, 1.89], [1.02, 3.79, 2.47], [1.39, 6.31, 7.43], [10.3, 9.01, 5.76], [6.1, 6.92, 2.53], [6.96, 6.92, 5.93], [7.43, 10.76, 5.57]]}}, "density": {"method": "The volume that VASP's r²SCAN+rVV10 gave after the learned potential's quench.", "known_error": "It was 4% from the measured density (root mean square) in 45 oxide glasses and dense films.", "g_per_cm3": 6.37}, "thermal_conductivity": {"method": "Calculated by the harmonic theory of Allen and Feldman, in r²SCAN+rVV10 without spin, by our plane-wave PAW DFT code. That relaxed the cell's atoms again at its volume, to 0.003 eV/Å, and found its force constants by perturbation theory, at 500 eV and Γ. They were interpolated to 4×4×4 wavevectors, with the long-ranged forces of the Born charges. A mode's diffusivity sums its couplings to the others by the heat flux, and we gave that sum's delta function a Gaussian's standard deviation of 1.1 meV, which is four spacings of the lower half of the modes. The modes have Bose–Einstein statistics, and the structure is frozen at every temperature. Anharmonicity, the long free paths of sound waves, any electrons' heat and a film's interfaces are left out.", "known_error": "It usually reads low, and it failed its check on films. For about 55 bulk oxide glasses at room temperature, it gave a median 0.8 of the measured value, and 0.65 to 1.1 for eight in ten. About a quarter of those were measured as diffusivities, which we multiplied by our own heat capacities. For 19 oxide and nitride films the median was 0.8 too, but that range was 0.5 to 1.6, and it predicted the changes between one laboratory's films no better than assuming none. In–Zn and In–Ga–Zn oxides read 0.45 to 0.75, and no oxide of Hf or Zr could be checked. Other temperatures are nearly unchecked, and the cold values can be much lower still, as Si₃N₄'s was at 100 K.", "at_300_k_w_per_m_k": 0.916, "along_x_y_and_z_at_300_k_w_per_m_k": [0.926, 0.904, 0.917], "by_temperature_w_per_m_k": {"100 K": 0.444, "150 K": 0.625, "200 K": 0.757, "250 K": 0.85, "300 K": 0.916, "400 K": 0.997, "500 K": 1.04, "600 K": 1.07}}, "dielectric_response": {"method": "Perturbation theory in r²SCAN+rVV10 by our DFT code, on a shifted 2×2×2 mesh, with the ions' part from the harmonic modes at Γ. One soft mode can dominate that part in a cell.", "known_error": "These weren't themselves checked against measurements. In 356 oxide cells both constants were a median 2% above those of a method in VASP, whose static constant erred by about 25% against measured oxides. That one was 1.6 to 1.8 times too high for five of nine films with much La or Zr, and only 0.4 to 0.6 of the four highest measured constants, those of Nb₂O₅, SrTa₂O₆, LaLuO₃ and a bismuth borate.", "electronic_dielectric_constant": 4.67, "static_dielectric_constant": 24.4, "mean_born_charges_e": {"Hf": 5.06, "Nb": 5.81, "O": -2.55, "Y": 4.15, "Zr": 5.35}}, "notes_on_the_results": {"remarks": ["1 of the 6 melts showed Bragg peaks at first, and ended amorphous only when cooled again, faster."]}, "run_times": ["r²SCAN+rVV10 relaxation, perturbation theory with a field and Allen–Feldman sums in our DFT code (100 atoms): 604 s on 16 vCPUs (AMD EPYC)."]}